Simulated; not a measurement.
{"formula": "Hg2Ge2AsP3", "space_group": "C2", "property": "Raman spectrum", "method": {"name": "harmonic modes at Γ, from force constants, Born charges and Raman tensors by perturbation theory in r²SCAN, with Placzek's formula for a powder's areas at 532 nm and 300 K, off resonance", "program": "The DFT code, with our own scripts for the modes, their symmetries and their areas", "known_error": "In our tests on 40 insulators, half of 110 measured Raman lines were met within 1.4%, and nine in ten within 7%."}, "notes": ["Strongest means of largest area. Widths aren't calculated, and a narrow line may stand taller.", "Only a few kinds of bond are examined in naming a mode's motion, so it may also stretch others.", "Stability away from Γ wasn't calculated.", "The values leave out spin–orbit coupling.", "The remaining notes are on the crystal's structure and ground state.", "The ground state's two gaps alone don't show whether spin–orbit coupling has inverted the bands."], "caution": "Some of these results are doubtful; see the notes after them.", "structure": {"cell": {"a": 12.421, "b": 5.773, "c": 5.803, "beta": 117.37}, "sites": [["Hg", "4c", 0.1303, 0, 0.8684], ["Ge", "4c", 0.1263, 0.4854, 0.38], ["As", "2a", 0, 0.7164, 0], ["P", "2b", 0, 0.2701, 0.5], ["P", "4c", 0.2494, 0.2365, 0.282]], "relaxed_in": "r²SCAN", "starting_structure": "a calculated one from the Open Quantum Materials Database"}, "values": {"lines_allowed_by_symmetry": 21, "strongest_line_cm-1": null, "strongest_line_percent_of_area": null, "strongest_line_efficiency_1e-9_per_cm_per_sr": null, "total_efficiency_1e-9_per_cm_per_sr": null, "lines": [{"frequency_cm-1": 35, "symmetry": "B", "area_percent_of_strongest": null, "kinetic_energy_and_motion": "Hg 84%"}, {"frequency_cm-1": 37, "symmetry": "A", "area_percent_of_strongest": null, "kinetic_energy_and_motion": "Hg 86%"}, {"frequency_cm-1": 55, "symmetry": "A", "area_percent_of_strongest": null, "kinetic_energy_and_motion": "Hg 91%"}, {"frequency_cm-1": 56, "symmetry": "B", "area_percent_of_strongest": null, "kinetic_energy_and_motion": "Ge 40%, Hg 40%"}, {"frequency_cm-1": 90, "symmetry": "B", "area_percent_of_strongest": null, "kinetic_energy_and_motion": "Ge 42%, Hg 32%, As 17%"}, {"frequency_cm-1": 95, "symmetry": "A", "area_percent_of_strongest": null, "kinetic_energy_and_motion": "Ge 46%, Hg 36%, P 16%"}, {"frequency_cm-1": 150, "symmetry": "A", "area_percent_of_strongest": null, "kinetic_energy_and_motion": "Ge 50%, As 27%, Hg 16%"}, {"frequency_cm-1": 159, "symmetry": "B", "area_percent_of_strongest": null, "kinetic_energy_and_motion": "Ge 65%, P 16%"}, {"frequency_cm-1": 188, "symmetry": "B", "area_percent_of_strongest": null, "kinetic_energy_and_motion": "As 83%"}, {"frequency_cm-1": 200, "symmetry": "A", "area_percent_of_strongest": null, "kinetic_energy_and_motion": "Ge 72%"}, {"frequency_cm-1": 240, "symmetry": "A", "area_percent_of_strongest": null, "kinetic_energy_and_motion": "Ge 46%, As 42%; stretches Ge–As"}, {"frequency_cm-1": 252, "symmetry": "B", "area_percent_of_strongest": null, "kinetic_energy_and_motion": "As 57%, Ge 32%; stretches Ge–As"}, {"frequency_cm-1": 272, "symmetry": "A", "area_percent_of_strongest": null, "kinetic_energy_and_motion": "P 91%"}, {"frequency_cm-1": 274, "symmetry": "B", "area_percent_of_strongest": null, "kinetic_energy_and_motion": "P 88%"}, {"frequency_cm-1": 295, "symmetry": "B", "area_percent_of_strongest": null, "kinetic_energy_and_motion": "P 94%"}, {"frequency_cm-1": 314, "symmetry": "A", "area_percent_of_strongest": null, "kinetic_energy_and_motion": "P 84%"}, {"frequency_cm-1": 325, "symmetry": "B", "area_percent_of_strongest": null, "kinetic_energy_and_motion": "P 70%, Ge 29%; stretches Ge–P"}, {"frequency_cm-1": 345, "symmetry": "A", "area_percent_of_strongest": null, "kinetic_energy_and_motion": "P 81%, Ge 17%; stretches Ge–P"}, {"frequency_cm-1": 347, "symmetry": "B", "area_percent_of_strongest": null, "kinetic_energy_and_motion": "P 90%; stretches Ge–P"}, {"frequency_cm-1": 357, "symmetry": "A", "area_percent_of_strongest": null, "kinetic_energy_and_motion": "P 78%, Ge 22%; stretches Ge–P"}, {"frequency_cm-1": 371, "symmetry": "B", "area_percent_of_strongest": null, "kinetic_energy_and_motion": "P 79%, Ge 21%; stretches Ge–P"}], "optical_modes_by_where_symmetry_allows_them": {"Raman and infrared": "10A + 11B"}, "mean_electronic_permittivity": null}, "ground_state": {"method": "r²SCAN", "program": "dft", "energy_above_hull_meV_per_atom": 22, "magnetic_order": "none"}, "notes_on_the_results": {"notes": ["In r²SCAN the crystal has almost no gap, so any laser would be in resonance.", "In r²SCAN the gap is only 0.09 eV, under our limit of 0.1 eV, below which the response to a field may not be converged.", "In r²SCAN the least direct gap is only 0.09 eV, under our limit of 0.7 eV, below which a response of third order depends strongly on the gap, and may not be converged. So the lines' areas, the permittivity and any longitudinal frequency are unsettled, and nothing that rests on them counts as a value.", "Its lines under 50 cm⁻¹ aren't counted among the strongest, in the shares or in the efficiencies. They lie close to the laser's own line, and their areas go nearly as the inverse square of an unsure frequency. As calculated, and in percent of the strongest line above 50 cm⁻¹, those areas are 2 at 35 and 3 at 37 cm⁻¹.", "By the unsettled areas, the line of largest area above 50 cm⁻¹, at 240 cm⁻¹ and of symmetry A, has an efficiency of 202818 × 10⁻⁹ per cm and steradian, and 32% of the area of all the transverse lines above 50 cm⁻¹. Together, they have 625402 × 10⁻⁹ per cm and steradian.", "In the vibration at 240 cm⁻¹, with the largest move of an atom taken as 0.1 Å, the first-order changes of length include +0.13 Å for Ge–As (2.43 Å long), −0.04 to −0.02 Å for Hg–P (2.54 to 2.56 Å long, and changing most at 2.56) and −0.06 Å for Hg–As (2.65 Å long).", "For the three strongest lines above 50 cm⁻¹ by the unsettled areas, the sites with at least 15% of the kinetic energy are: Ge (46%) and As (42%) in the A line at 240 cm⁻¹; P2 (49%) and P1 (36%) in the A line at 314 cm⁻¹; P2 (75%) and Ge (22%) in the A line at 357 cm⁻¹. An element's sites are numbered in the structure's order.", "With a least direct gap of only 0.09 eV in r²SCAN, the Raman strengths are rough, and in our test a gap of 1.2 eV gave ZnO the wrong strongest line. They grow fast as a gap narrows, so any error in the gap shows in them, and a laser of 2.33 eV that is near the real gap, or above it, gives other strengths, by resonance.", "Polar modes are given at their transverse frequencies, with only the Raman area that is scattered within about 15 cm⁻¹ of those. Their longitudinal and oblique waves scatter at other frequencies, up to 380 cm⁻¹, and are left out of the lines, the total and the shares.", "The remaining notes are on the crystal's structure and ground state.", "In r²SCAN, a gap as narrow as this crystal's is often half the real one, or less."]}, "run_times": {"this_property": ["r²SCAN DFPT Γ-point phonons with their ground state (8 atoms, 560 k-points): 29 min on 16 vCPUs (AMD EPYC).", "r²SCAN DFPT Γ-point phonons, permittivity and Born charges with their ground state (8 atoms, 200 k-points, 7×7×7 k-mesh for the density and further k-points of its own for the field's response): 8.9 min on 4 vCPUs (AMD EPYC 9R45).", "r²SCAN DFPT Raman tensors and χ⁽²⁾ with their ground state (8 atoms, 4×4×4 k-mesh, 10×10×10 k-mesh for the density and further k-points of its own for the field's response): 32 min on 16 vCPUs (AMD EPYC).", "Together these used 17 vCPU-hours."]}}